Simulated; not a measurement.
{"formula": "PbMn2SnO8", "space_group": "Cmmm", "property": "lattice thermal conductivity", "of": {"temperature_K": 300}, "method": {"name": "the phonons' Boltzmann equation with three-phonon, four-phonon and isotope scattering but none by spins, and wave-like tunnelling between branches, on forces from r²SCAN+U", "program": "The DFT code, phono3py 4.13 and FourPhonon 1.3, with our own scripts for the force constants", "known_error": "In our test of r²SCAN near 300 K on 44 crystals that are bonded in three dimensions, it lay typically 13% above single crystals' measured values and 50% above polycrystals', and one in ten was off by a factor of 2. None of those was a metal or a magnet, or held hydrogen."}, "notes": ["Pb and Sn are ordered here on sites with like surroundings, over which a real sample may mix them at random. The conductivity is the ordered model's. Scattering by disorder is left out, so the disordered alloy's may be several times lower, above all where it mixes unlike masses.", "The conductivity is a mean over directions, for the perfect lattice as it is at 0 K, whether or not that survives to this temperature.", "The force constants were fitted to the forces in 58 randomly displaced supercells, with Born charges found by perturbation theory with PBEsol+U, on the crystal as relaxed in that, with a U of 3.9 eV on Mn.", "The strongest bonds set the cubic forces' share, which says little of a loosely held atom.", "The carriers' medians are weighted by the heat that each mode carries, and that of the free path needn't be the product of the other two. These medians follow whichever modes still carry the heat, so more scattering can raise them.", "Branches are counted from the lowest at each wavevector.", "The phonons' mesh has 686 wavevectors, and a listed mode's share of the heat is that of all its equivalent wavevectors together. The modes nearest Γ also stand for the longer waves that the mesh misses, so their shares, and those of the lowest frequencies, depend on the mesh.", "Tunnelling between branches is in the conductivity, and is left out of the shares of the heat and of the medians.", "The grains' walls are taken to scatter every phonon. The values by axis within one grain include tunnelling.", "The heat capacity and the diffusivity too are the vibrations' alone.", "Wavevectors q are in the reciprocal axes of the conventional cell.", "The vibrations are calculated without spin–orbit coupling, which can shift them with such heavy atoms.", "The remaining notes are on the crystal's structure and ground state.", "In our tests on oxides, the gap in r²SCAN with a U missed measured ones by 0.5 eV on average, and was about as often too wide as too narrow.", "r²SCAN+U can choose the wrong magnetic order, or give one to a crystal that really has none."], "structure": {"cell": {"a": 6.503, "b": 6.615, "c": 6.215}, "sites": [["Pb", "2a", 0, 0, 0], ["Mn", "4l", 0, 0.5, 0.2541], ["Sn", "2d", 0, 0, 0.5], ["O", "4i", 0, 0.3263, 0], ["O", "4j", 0, 0.3183, 0.5], ["O", "8o", 0.2103, 0, 0.2603]], "relaxed_in": "r²SCAN+U (U = 1.7 eV on Mn)", "starting_structure": "a calculated one from the Open Quantum Materials Database"}, "values": {"conductivity_W_per_m_K": 19, "conductivity_by_axis_W_per_m_K": {"a": 19, "b": 13, "c": 26}, "isotopically_pure_conductivity_W_per_m_K": 20, "conductivity_in_100_nm_grains_W_per_m_K": 12, "conductivity_by_axis_within_one_100_nm_grain_W_per_m_K": {"a": 12, "b": 7.2, "c": 17}, "frequency_below_which_heat_is_carried_in_100_nm_grains_cm-1": {"50%": 129, "90%": 333}, "percent_of_heat_by_the_lowest_three_branches_in_100_nm_grains": 42, "lattice_thermal_diffusivity_mm2_per_s": 7.0, "isochoric_heat_capacity_MJ_per_m3_K": 2.77, "heat_carriers": {"median_free_path_nm": 40, "median_speed_km_per_s": 3.4, "median_lifetime_ps": 13, "percent_of_heat_capacity_that_carries_half_the_heat": 1.9}, "frequency_below_which_heat_is_carried_cm-1": {"50%": 88, "90%": 263}, "percent_of_heat_by_frequency_cm-1": {"0 to 50": 21, "50 to 100": 35, "100 to 150": 17, "150 to 200": 7, "200 to 250": 8, "250 to 300": 4, "300 to 350": 3, "over 350": 5}, "percent_of_heat_by_branch": {"1": 22, "2": 23, "3": 15, "4": 6, "5": 6, "6": 5, "7 to 36": 23}, "modes_that_carry_the_most_heat": [{"branch": 2, "at": "q = (0, 1/7, 0)", "equivalent_wavevectors": 2, "frequency_cm-1": 24, "speed_km_per_s": 3.2, "lifetime_ps": 310, "percent_of_heat": 2.8}, {"branch": 3, "at": "q = (0, 0, 1/7)", "equivalent_wavevectors": 2, "frequency_cm-1": 58, "speed_km_per_s": 7.5, "lifetime_ps": 50, "percent_of_heat": 2.6}, {"branch": 2, "at": "q = (1/7, 0, 0)", "equivalent_wavevectors": 2, "frequency_cm-1": 31, "speed_km_per_s": 4.1, "lifetime_ps": 150, "percent_of_heat": 2.2}, {"branch": 1, "at": "q = (1/7, 1/7, 0)", "equivalent_wavevectors": 4, "frequency_cm-1": 39, "speed_km_per_s": 3.7, "lifetime_ps": 100, "percent_of_heat": 2.1}, {"branch": 2, "at": "q = (0, 0, 1/7)", "equivalent_wavevectors": 2, "frequency_cm-1": 31, "speed_km_per_s": 3.9, "lifetime_ps": 150, "percent_of_heat": 2.1}, {"branch": 1, "at": "q = (0, 0, 1/7)", "equivalent_wavevectors": 2, "frequency_cm-1": 26, "speed_km_per_s": 3.3, "lifetime_ps": 190, "percent_of_heat": 2.0}, {"branch": 1, "at": "q = (1/7, 1/7, 1/7)", "equivalent_wavevectors": 8, "frequency_cm-1": 45, "speed_km_per_s": 3.4, "lifetime_ps": 57, "percent_of_heat": 1.8}, {"branch": 2, "at": "q = (1/7, 0, 1/7)", "equivalent_wavevectors": 4, "frequency_cm-1": 44, "speed_km_per_s": 3.9, "lifetime_ps": 70, "percent_of_heat": 1.7}], "heat_capacity_weighted_anharmonic_linewidth_percent_of_frequency": 1.2, "cubic_forces_at_classical_thermal_displacements_percent_of_harmonic": 14, "four_phonon_percent_of_heat_carrying_phonons_scattering": 7, "tunnelling_percent_of_conductivity": 2}, "ground_state": {"method": "r²SCAN+U", "program": "dft", "energy_above_hull_meV_per_atom": 97, "magnetic_order": "antiferromagnetic"}, "notes_on_the_results": {"notes": ["The forces are those of the antiferromagnetic state that was calculated, at 0 K. Its spins then have less symmetry than the crystal, so the fit averages the force constants over their domains, and misses the harmonic forces by 1.3%. Heat that the spins carry is left out, and so is their scattering of phonons. That scattering would lower the lattice's part, above all where the spins are disordered. In our test at 300 K, MnF₂, MnO and MnTe, and NiO and Fe₂O₃ with a U, came out at 0.7 to 1.4 times their measured conductivities, but Cr₂O₃ at 3.4 times.", "The conductivity would be 9% higher without four-phonon scattering, and 1% lower in the relaxation-time approximation.", "Our own correction for the longest sound waves, which phono3py's mesh samples poorly, gives 12% of the conductivity.", "By the fitted force constants, the lowest optical mode at Γ is 76 cm⁻¹, moving the atoms mostly along a, with 49% of its kinetic energy on Pb, 37% on Sn and 13% on O; and the lowest mode of the waves that double the cell, at the zone-boundary point q = (1, 0, 0), is 58 cm⁻¹, moving the atoms mostly along a, with 79% of its kinetic energy on Pb and 11% on O. A mode can be low because its atoms are heavy, so these shares needn't show which atom is held most loosely.", "A separate calculation of its harmonic spectrum, by frozen waves, found no imaginary mode at its own wavevectors."]}, "run_times": {"this_property": ["Drawing of randomly displaced supercells: 2 s on 4 vCPUs (Intel Xeon).", "r²SCAN+U single point, 62 runs (spin-polarised): from 20 s (72 atoms, 12 k-points) to 2.6 min (120 atoms, 12 k-points) on 16 vCPUs, summing to 63 min.", "PBEsol+U single point, 7 runs (24 atoms, spin-polarised): from 11 s to 19 s (both of those: 16 k-points, light settings) on 4 vCPUs (Intel Xeon), summing to 96 s.", "PBEsol+U single point, 2 runs (24 atoms, spin-polarised): 8 s (140 k-points) and 24 s (128 k-points) on 16 vCPUs.", "PBEsol+U relaxation (24 atoms, 80 k-points, spin-polarised, 9 steps): 15 s on 16 vCPUs (AMD EPYC).", "PBEsol+U search for the lowest filling of the orbitals (24 atoms, 18 k-points, spin-polarised, light settings): 14 s on 4 vCPUs (Intel Xeon).", "PBEsol+U single point with band energies, 2 runs (24 atoms, 140 k-points, spin-polarised): 9 s (bands at 10 k-points) and 35 s (bands at 121 k-points) on 16 vCPUs.", "PBEsol+U DFPT permittivity and Born charges with their ground state (24 atoms, 140 k-points, further k-points of its own for the field's response, spin-polarised): 2.5 min on 16 vCPUs (Intel Xeon).", "phono3py and FourPhonon, phonon Boltzmann transport with three-phonon scattering and randomly sampled four-phonon processes, after a fit of force constants to given forces (12 atoms, 686 three-phonon q-points): 4.0 min on 16 vCPUs (AMD EPYC).", "Together these used 19 vCPU-hours."]}}